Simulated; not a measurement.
{"formula": "Pd4Ag3Sb", "space_group": "I4/mmm", "property": "plasma frequency and Fermi velocity", "method": {"name": "r²SCAN", "program": "The DFT code and BoltzTraP2 26.3.1", "known_error": "In our tests on 28 metals, its plasma frequencies missed the measured ones by 13% in the median and were mostly too high, most of all in the magnets Fe and FeSn, at 1.7 and 2.6 times the measured."}, "notes": ["BoltzTraP2 interpolated the bands from 957 irreducible k-points. The sums over the Fermi surface are at 300 K, without spin–orbit coupling. The plasma frequency is Drude's, unscreened. All electrons are taken to have one mean free path λ, which isn't calculated. Correlations that make electrons heavier are left out."], "structure": {"cell": {"a": 4.683, "c": 12.024}, "sites": [["Pd", "8g", 0, 0.5, 0.1216], ["Ag", "2a", 0, 0, 0], ["Ag", "4e", 0, 0, 0.2468], ["Sb", "2b", 0, 0, 0.5]], "relaxed_in": "r²SCAN", "starting_structure": "a calculated one from the Alexandria database"}, "values": {"plasma_frequency_eV": 5.41, "rms_fermi_velocity_1e5_m_per_s": 7.77, "resistivity_times_mean_free_path_1e-16_ohm_m2": 13.5, "lowest_plasma_frequency_eV": 4.74, "highest_plasma_frequency_eV": 5.72, "resistivity_times_mean_free_path_along_best_axis_1e-16_ohm_m2": 11.9, "resistivity_times_mean_free_path_along_worst_axis_1e-16_ohm_m2": 18.0}, "ground_state": {"method": "r²SCAN", "program": "dft", "energy_above_hull_meV_per_atom": 35, "magnetic_order": "none"}, "notes_on_the_results": {"notes": ["The plasma frequency is 5.72 eV in the ab plane and 4.74 along c, with a root mean square of 5.41. On their own k-mesh, these sums have 0.31 states per eV and atom at the Fermi level.", "The resistivity times λ is 11.9 × 10⁻¹⁶ Ω m² in the ab plane and 18.0 along c, with a harmonic mean of 13.5."]}, "run_times": {"this_property": ["r²SCAN single point with band energies, 2 runs (8 atoms, 400 k-points): 14 s (bands at 65 k-points) and 19 s (bands at 153 k-points) on 4 vCPUs (AMD EPYC).", "r²SCAN single point with band energies, 5 runs (8 atoms, 400 k-points): from 9 s (bands at 320 k-points) to 18 s (bands at 957 k-points) on 16 vCPUs (AMD EPYC), summing to 69 s.", "BoltzTraP2, band interpolation and Boltzmann transport, 4 runs (8 atoms, 6 bands): from 10 s (65 irreducible k-points) to 19 s (957 irreducible k-points) on 4 vCPUs (Intel Xeon), summing to 51 s.", "Together these used 24 vCPU-minutes."]}}